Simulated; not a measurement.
{"formula": "LaTmS3", "space_group": "P2_1/m", "property": "band gap", "method": {"name": "HSE06, without phonons or spin–orbit coupling", "program": "our DFT code", "known_error": "In our tests on six semiconductors with 4f electrons in the core, HSE06's gap was narrower than the measured one, mostly an edge of absorption, by 0.35 eV on average and by up to 0.6."}, "notes": ["Real 4f levels can lie within the gap, and absorb light below it.", "The remaining notes are on the crystal's structure and ground state.", "A real form can lie above another if it is made at high pressure or temperature. DFT can also misrank two forms, as r²SCAN puts rutile above anatase, and hcp Co above bcc.", "Tm is calculated as trivalent, with its 4f electrons held in the core, so their moment and levels are left out. Its PAW file is pslibrary's, regenerated with an added f projector that was set by agreement with VASP.", "Tm's empty 4f level may really lie below the conduction band, and narrow the gap."], "values": {"band_gap_eV": 1.48, "gap_type": "direct", "valence_top_at": "Γ", "conduction_bottom_at": "Γ", "least_direct_gap_eV": 1.48}, "measured": ["Measured on LaTmS3 (Pnma): band gap 1.6 eV (diffuse reflectance)."], "structure": {"cell": {"a": 11.059, "b": 3.995, "c": 21.567, "beta": 101.27}, "sites": [["La", "2e", 0.0912, 0.25, 0.3656], ["La", "2e", 0.2, 0.25, 0.0359], ["La", "2e", 0.3098, 0.25, 0.2339], ["La", "2e", 0.699, 0.25, 0.2654], ["Tm", "2e", 0.028, 0.25, 0.8497], ["Tm", "2e", 0.1828, 0.25, 0.5465], ["Tm", "2e", 0.4472, 0.25, 0.9168], ["Tm", "2e", 0.5219, 0.25, 0.5867], ["S", "2e", 0.0349, 0.25, 0.2296], ["S", "2e", 0.1253, 0.25, 0.6618], ["S", "2e", 0.2535, 0.25, 0.8262], ["S", "2e", 0.3659, 0.25, 0.4648], ["S", "2e", 0.4564, 0.25, 0.1342], ["S", "2e", 0.4922, 0.25, 0.7192], ["S", "2e", 0.6414, 0.25, 0.0138], ["S", "2e", 0.6566, 0.25, 0.4022], ["S", "2e", 0.7463, 0.25, 0.6716], ["S", "2e", 0.7954, 0.25, 0.8648], ["S", "2e", 0.9127, 0.25, 0.534], ["S", "2e", 0.9424, 0.25, 0.058]], "relaxed_in": "r²SCAN", "starting_structure": "a calculated one from the Materials Project"}, "ground_state": {"method": "r²SCAN", "program": "our DFT code", "energy_above_hull_meV_per_atom": 6, "band_gap_eV": 1.06, "magnetic_order_without_4f_moments": "none"}, "notes_on_the_results": {"notes": ["The remaining notes are on the crystal's structure and ground state.", "The crystal lies 6 meV per atom above another structure of this formula, a measured one (COD 4001294) in space group Pnma."]}, "run_times": {"this_property": ["Our DFT code, HSE06 single point with band energies (40 atoms, 6 k-points, bands at 3 k-points): 5.8 min on 32 vCPUs (AMD EPYC)."]}}